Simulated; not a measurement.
{"formula": "SrRh2Ir", "space_group": "R-3m", "property": "electric field gradients and quadrupole couplings", "method": {"name": "r²SCAN", "program": "dft", "known_error": "These runs use the DFT code's usual PAW data, as the ground state did."}, "notes": ["The gradients are for atoms at rest. Vzz is the tensor's principal value of largest size. A coupling is the size of eQVzz/h, for the isotope's tabulated quadrupole moment Q (Stone, IAEA, INDC(NDS)-0833, 2021). A site's number counts its element's sites in the structure's order.", "Spin–orbit coupling is left out, which can move the gradients at and beside Ir. In our tests it moved some heavy elements' by next to nothing, and Bi's in Bi₂Se₃ by over half.", "The gradients are those of the magnetic state, whose order, uneven filling of the orbitals or slight distortion can give a site a gradient or an asymmetry that the structure's symmetry forbids. Where it makes a site's atoms differ, the largest is given. An NQR line leaves out the hyperfine field of that order, which would split it."], "caution": "Some of these results are doubtful; see the notes after them.", "structure": {"cell": {"a": 5.45, "c": 25.918}, "sites": [["Sr", "3a", 0, 0, 0], ["Sr", "6c", 0, 0, 0.1408], ["Rh", "18h", 0.1598, 0.8402, 0.4125], ["Ir", "3b", 0, 0, 0.5], ["Ir", "6c", 0, 0, 0.329]], "relaxed_in": "r²SCAN", "starting_structure": "a calculated one from the Alexandria database"}, "values": {"sites": {"Sr1": {"Vzz_1e21_V_per_m2": 7.27, "asymmetry": 0.0, "isotope": "87Sr", "quadrupole_coupling_size_MHz": 53.6, "highest_NQR_line_MHz": 8.93}, "Sr2": {"Vzz_1e21_V_per_m2": 1.5, "asymmetry": 0.0, "isotope": "87Sr", "quadrupole_coupling_size_MHz": 11.1, "highest_NQR_line_MHz": 1.84}, "Rh": {"Vzz_1e21_V_per_m2": -1.71, "asymmetry": 0.76}, "Ir1": {"Vzz_1e21_V_per_m2": -16.4, "asymmetry": 0.0, "Vzz_axis": "along c", "isotope": "191Ir", "quadrupole_coupling_size_MHz": 324, "highest_NQR_line_MHz": 162}, "Ir2": {"Vzz_1e21_V_per_m2": -14.5, "asymmetry": 0.0, "Vzz_axis": "along c", "isotope": "191Ir", "quadrupole_coupling_size_MHz": 287, "highest_NQR_line_MHz": 144}}}, "ground_state": {"method": "r²SCAN", "program": "dft", "energy_above_hull_meV_per_atom": 89, "magnetic_order": "ferromagnetic", "kind_of_order_is_decided_in_this_method": false}, "notes_on_the_results": {"notes": ["By Löwdin's projections in the DFT code, Ir1's d orbitals hold 7.99 electrons, and dxy + dx²−y² − (dxz + dyz)/2 − dz² is +0.25, with z along the axis of Vzz; Ir2's d orbitals hold 7.90 electrons, and dxy + dx²−y² − (dxz + dyz)/2 − dz² is +0.29, with z along the axis of Vzz. These counts move charge from anions to cations, so they compare only between sites with like neighbours, and to about 0.03 electron. A positive imbalance makes Vzz more positive, but uneven p orbitals, which aren't counted, often outweigh it.", "The gradient at Ir1 and Ir2 is less sure than the known error says.", "At Sr1, Sr2 and Rh, a coarser mesh of k-points may change the gradient by up to a quarter, or by 0.04 × 10²¹ V/m² where it is small.", "The remaining notes are on the crystal's structure and ground state.", "The magnetic order is undecided, since the lowest states are too close to rank with confidence. DFT often gives a metal weak moments that the real one lacks, so this one's may not be real.", "The moments vanish in a run with spin–orbit coupling, so the magnetic order that is given may exist only without it."]}, "run_times": {"this_property": ["r²SCAN single point with electric field gradients (24 atoms, 432 k-points, spin-polarised): 4.5 min on 16 vCPUs (Intel Xeon).", "r²SCAN single point with electric field gradients on a coarser k-mesh as a check (24 atoms, 225 k-points, spin-polarised): 1.9 min on 16 vCPUs (Intel Xeon).", "r²SCAN single point (24 atoms, 256 k-points, spin-polarised): 7.6 min on 16 vCPUs (Intel Xeon).", "Together these used 3.7 vCPU-hours."]}}